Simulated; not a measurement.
{"formula": "Lu2Si2O7", "space_group": "C2/m", "property": "point defect", "of": {"defect": "F on O's site", "site": ["O", "2c", 0, 0, 0.5]}, "method": {"name": "r²SCAN supercell at one k-point, searched from several starting structures in PBEsol, corrected for its size, and set against HSE06's band edges, with the energies of the states that are stable or nearly so from a larger supercell of 132 atoms", "program": "VASP 6.6.1, with our DFT code for the band edges and the permittivity, and pydefect 0.10.1 for the correction", "known_error": "Twenty donors' levels were 0.15 eV from measured ones on average, but the seven deeper than 0.1 eV were 0.4 off and the worst 1.4; formation energies were 0.5 eV off for Schottky and Frenkel pairs, nearly all in halides, and a like calculation of neutral oxygen vacancies was 0.8 eV off; those tests had no larger supercell."}, "notes": ["The remaining notes are on the crystal's structure and ground state.", "The gap in r²SCAN is typically 20 to 30% too narrow, by our tests."], "caution": "Some of these results are doubtful; see the notes after them.", "structure": {"cell": {"a": 6.758, "b": 8.831, "c": 4.727, "beta": 102.09}, "sites": [["Lu", "4g", 0, 0.3076, 0], ["Si", "4i", 0.22, 0, 0.4113], ["O", "2c", 0, 0, 0.5], ["O", "4i", 0.3846, 0, 0.7153], ["O", "8j", 0.2362, 0.1515, 0.2197]], "relaxed_in": "r²SCAN", "starting_structure": "a measured one from the Crystallography Open Database"}, "values": {"host_band_gap_eV": 6.54, "stable_charges": [1, -1], "transition_levels": [{"charges": "+1/-1", "above_valence_band_eV": 4.94, "below_conduction_band_eV": 1.6}], "formation_energy_with_fermi_level_at_valence_band_top_eV": {"+1": -2.93, "-1": 6.95}, "formation_energy_with_fermi_level_in_mid_gap_eV": 0.34, "growth_for_these_energies": {"favours_the_defect": "most", "chemical_potentials_from_elements_at_0_K_eV": {"F": -4.75, "O": -4.53}, "in_equilibrium_with": ["elemental Si", "solid SiO₂ from the Materials Project", "solid LuF₃ (structure by analogy)"]}}, "ground_state": {"method": "r²SCAN", "program": "our DFT code", "energy_above_hull_meV_per_atom": 0, "magnetic_order": "none"}, "notes_on_the_results": {"notes": ["Charges from +1 to −1 were calculated, in a supercell of 66 atoms whose images lie 9.5 Å apart. There, at one mean-value k-point, away from Γ, VASP relaxed 35 defect structures with PBEsol, and then, with r²SCAN, the best at each charge that the defect held. A relaxation stops, often at its first step in the second functional, once it is predicted to gain under 4 meV more in the first or 8 meV in the second, and that gain is counted. One that runs out of steps may have up to 50 meV left. The size correction (after Kumagai and Oba) uses a static permittivity of 7.8 to 9.3 by axis. Each of three sites of O had its own search through the charges. The numbers here are for the site O1, on which the defect costs least in r²SCAN, to within 0.05 eV, at a charge of −1.", "Aligned by the mean electrostatic potential, HSE06's valence-band top lies 0.88 eV below r²SCAN's, and its conduction-band bottom 0.34 eV above r²SCAN's, whose gap is 5.31 eV with the supercell's settings. Unless it is said below, a deep level stays put while those edges move, so its depth changes by that edge's shift.", "With r²SCAN, VASP also relaxed the states that are stable or nearly so in a larger supercell, of 132 atoms whose images lie 12.6 Å apart, and corrected them likewise. That changed their energies by +0.06 eV at +1, −0.03 eV at 0 and −0.09 eV at −1. The results include those changes, while the structures and any other state's energy are the first cell's. Counting from the valence-band top, the first cell alone gave (+1/−1) at 5.02 eV.", "The level (+1/−1) takes more than one electron at once (negative U), and there the charge 0 lies 1.14 eV higher with its electron self-trapped (and its self-interaction taken out).", "At a charge of +1, it has 1 Si at 1.63 Å, where O had 2 Si at 1.63 Å (of which 1 Si is now 2.53 Å away), and one Si atom has moved 0.8 Å away from the defect's site. At a charge of −1, it has 2 Lu at 2.24 Å, 5 O at 2.46 to 2.73 Å and 2 Si at 2.54 Å, where O had 2 Si at 1.63 Å and 2 O at 2.64 Å, and lies 2.1 Å off the site.", "The levels on the other sites are only for information, and are from r²SCAN's energies in the first supercell, counted from HSE06's valence-band top. On O2 it costs 0.05 eV less in mid-gap, and has (+1/−1) at 5.34 eV. On O3 it costs 0.02 eV more in mid-gap, and has (+1/−1) at 4.99 eV.", "These further numbers aren't settled. The distortion that traps the electron costs 1.35 eV, so that its light would peak at 4.72 eV.", "With the Fermi level at the valence-band top, the formation energy is 3.15 eV at a charge of 0. By these runs that charge is never stable.", "F₂ and O₂ are taken as no richer than at 1000 K and 1 bar, and all else is at 0 K. With the Fermi level less than 2.93 eV above the valence-band top its energy is below zero, so it would form until it had pushed the Fermi level back.", "At a charge of −1 it has moved so far that it is really an interstitial beside a vacancy. Only the nearest neighbours are listed, so longer bonds may be left out. An element's sites are numbered in the order in which the structure lists them. HSE06 often makes so wide a gap too narrow, by a few tenths of an eV or, in the widest, by over 2 eV, so levels may lie further from one edge or both than is given, and one just inside the true gap may be missed. The edges' error also passes into the formation energies of charged states, and of those with a shallow or localised carrier."]}, "run_times": {"this_property": ["Our DFT code, r²SCAN single point (11 atoms, 75 k-points): 6 s on 4 vCPUs (Intel Xeon 6975P-C).", "Our DFT code, HSE06 single point with band energies (11 atoms, 36 k-points, bands at 4 k-points): 41 s on 16 vCPUs (AMD EPYC).", "Our DFT code, r²SCAN single point with band energies (11 atoms, 144 k-points, bands at 4 k-points): 12 s on 4 vCPUs (AMD EPYC).", "Our DFT code, r²SCAN DFPT Γ-point phonons, permittivity and Born charges with their ground state (11 atoms, 75 k-points, further k-points of its own for the field's response): 27 s on 16 vCPUs (AMD EPYC).", "pydefect, finite-size charge corrections, 42 runs: 2 to 3 s each on 4 vCPUs, summing to 99 s.", "Its runs, timed or not, include those on the perfect crystal, and any on an element, but not those behind its hull of competing phases."]}}